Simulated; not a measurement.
{"formula": "AgIn3Te4", "space_group": "P-4m2", "property": "refractive index and optical absorption", "method": {"name": "r²SCAN+rVV10 by independent particles, moved to HSE06's gap, without excitons, local fields, phonons or spin–orbit coupling", "program": "dft", "known_error": "In our tests on 54 crystals with direct gaps over 1.2 eV, it missed the refractive index measured below the gap by 3% on average, while Abbe numbers were about a quarter too high, and absorption near the edge was often only half the measured."}, "notes": ["If p, d or f levels of Te form a band edge, spin–orbit coupling mixes them, which can brighten a weak or forbidden transition, though not one that parity forbids, and can shrink the spread between polarisations.", "The onsets share the error of HSE06's gap. In our tests on 80 compounds of Cu or Ag, HSE06 missed the measured gap by 0.35 eV on average, and was usually too narrow.", "The remaining notes are on the crystal's structure and ground state.", "r²SCAN+rVV10 puts Cu's and Ag's filled d levels too high, so such a compound's gap is typically 0.6 to 1.1 eV too narrow, and can close.", "With spin–orbit coupling a gap in r²SCAN+rVV10 is usually too narrow, so it needn't be nearer the real one than the gap without."], "caution": "Some of these results are doubtful; see the notes after them.", "structure": {"cell": {"a": 4.473, "c": 14.906}, "sites": [["Ag", "1a", 0, 0, 0], ["In", "1d", 0, 0, 0.5], ["In", "2f", 0.5, 0.5, 0.2228], ["Te", "2g", 0, 0.5, 0.1083], ["Te", "2g", 0, 0.5, 0.6628]], "relaxed_in": "r²SCAN+rVV10", "starting_structure": "a calculated one from the Alexandria database"}, "values": {"refractive_index_at_long_wavelengths": 3.03, "electronic_permittivity": 9.19, "refractive_index_at_589_nm": 2.95, "refractive_index_at_589_nm_by_polarisation": {"across c": 2.91, "along c": 3.04}, "birefringence_at_long_wavelengths": 0.465, "birefringence_at_589_nm": 0.127, "abbe_number": null, "onset_of_direct_absorption_at_1_per_μm_eV": 1.13, "onset_above_band_gap_eV": 0.64, "onset_of_direct_absorption_at_10_per_μm_eV": 1.61, "direct_absorption_at_589_nm_per_μm": 15, "efficiency_of_an_ideal_solar_cell_0.5_μm_thick_by_direct_absorption_percent": 8.7}, "ground_state": {"method": "r²SCAN+rVV10", "program": "dft", "energy_above_hull_meV_per_atom": 134, "magnetic_order": "none"}, "notes_on_the_results": {"notes": ["Every transition is moved up by 0.45 eV, which makes the least direct gap 0.95 eV, as in HSE06. The band gap in HSE06 is 0.49 eV, and without phonons nothing is absorbed between the two.", "The transition across r²SCAN+rVV10's least direct gap, at X, is forbidden or nearly so: its Kane energy 2|p|²/m is under 0.01 eV. The first transition at that point whose mean Kane energy is 1 eV or more lies 1.34 eV higher.", "Some polarisation reaches 1 per μm at 1.08 eV, and at 1.27 eV all of them do, a spread of 0.19 eV. By axis, it is first reached at 1.27 eV across c and 1.08 eV along c.", "Up to 8 eV, the mean ε₂, smoothed by 0.1 eV, has peaks of 5.9 at 1.9 eV and 13 at 4.3 eV.", "Light of 589 nm lies above the direct gap, so the index there is the real part of a complex one, which we haven't tested and which can change fast with the wavelength. The mean index doesn't rise from 656 nm to 486, where it is 3.27 and 3.23, so it has no Abbe number.", "Sunlight (AM1.5G) offers 66.8 mA/cm² above the band gap of 0.49 eV, of which a film 500 nm thick on a mirror, with no reflection at its front, absorbs 42.6 by direct transitions. With only the radiative loss of a perfect absorber with that gap, a film's efficiency would be 8.7%. With so indirect a gap a real film also absorbs with a phonon's help, as silicon does, and could be far more efficient.", "Spin–orbit coupling, which is left out, narrows the least direct gap by 0.14 eV, and may move the onsets by as much. A solar cell's efficiency could be far from this one."]}, "run_times": {"this_property": ["HSE06 single point with band energies, 2 runs (8 atoms, 50 k-points): 22 s (bands at 5 k-points) and 27 s (bands at 3 k-points) on 16 vCPUs (AMD EPYC).", "HSE06 single point (8 atoms, 50 k-points): 16 s on 16 vCPUs (AMD EPYC).", "r²SCAN+rVV10 single point with independent-particle optics (8 atoms, 128 k-points, 112 bands, k·p interpolation between the k-points): 71 s on 4 vCPUs (AMD EPYC).", "r²SCAN+rVV10 single point with independent-particle optics (8 atoms, 128 k-points, 1 k-point for the optics, 12 empty bands): 33 s on 4 vCPUs (AMD EPYC).", "Together these used 24 vCPU-minutes."]}}